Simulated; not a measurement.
{"formula": "Sr5In2P6", "space_group": "Pbam", "property": "spin–orbit splittings at the band edges", "method": {"name": "r²SCAN with spin–orbit coupling", "program": "dft", "known_error": "In our tests on 11 semiconductors with no atom heavier than tellurium, r²SCAN's split-off energies were typically 5% under the measured ones (in Carrier and Wei, arXiv:cond-mat/0403409), while its gaps are usually too narrow, and its spin splittings have had only one test against measurement (Sakano et al., arXiv:1205.3005)."}, "notes": ["The bands, and so the gap, were made self-consistent with spin–orbit coupling, with no atom moved.", "The crystal has an inversion, which with time reversal keeps every level twofold, so no band's spins are split.", "Coordinates of k are in the reciprocal axes of the conventional cell."], "caution": "The crystal's structure or ground state is in some doubt; see the notes after the results.", "structure": {"cell": {"a": 11.792, "b": 13.554, "c": 4.27}, "sites": [["Sr", "2a", 0, 0, 0], ["Sr", "4g", 0.0846, 0.2558, 0], ["Sr", "4g", 0.1776, 0.5131, 0], ["In", "4h", 0.1727, 0.7152, 0.5], ["P", "4g", 0.1617, 0.8202, 0], ["P", "4h", 0.0157, 0.4174, 0.5], ["P", "4h", 0.1546, 0.1015, 0.5]], "relaxed_in": "r²SCAN+rVV10", "starting_structure": "a guess, made by putting other elements into another crystal's structure, and relaxing or resizing it with learned potentials"}, "values": {"r²SCAN_gap_without_the_coupling_eV": 0.61, "r²SCAN_gap_with_the_coupling_eV": 0.61, "valence_top_at": "near k = (0, 0.42, 0)", "conduction_bottom_at": "near k = (0, 0.42, 0)", "valence_spin_splitting_meV": 0, "valence_spin_splitting_coefficient_α_eV_Å": 0, "conduction_spin_splitting_meV": 0, "conduction_spin_splitting_coefficient_α_eV_Å": 0}, "ground_state": {"method": "r²SCAN+rVV10", "program": "dft", "energy_above_hull_meV_per_atom": 0, "magnetic_order": "none"}, "notes_on_the_results": {"notes": ["Without the coupling, neither edge is a threefold level that lies clear of the other bands, so no split-off energy is given.", "The remaining notes are on the crystal's structure and ground state.", "At its size, the gap in r²SCAN+rVV10 is typically 20 to 40% too narrow, by our tests, and can be under half the real one."]}, "run_times": {"this_property": ["r²SCAN single point (26 atoms, 12 k-points): 20 s on 4 vCPUs (AMD EPYC).", "r²SCAN single point (26 atoms, 72 k-points): 13 s on 16 vCPUs (AMD EPYC).", "r²SCAN single point with band energies, 3 runs (26 atoms, 40 k-points): from 18 s (bands at 13 k-points) to 32 s (bands at 70 k-points) on 16 vCPUs (AMD EPYC), summing to 75 s.", "r²SCAN+SOC single point with band energies (26 atoms, 24 k-points, with a search for the band edges over many further k-points): 43 s on 16 vCPUs (AMD EPYC).", "Together these used 36 vCPU-minutes."]}}